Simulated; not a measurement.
{"formula": "Y6Mg23Se", "space_group": "Fm-3m", "property": "relaxed structure and formation energy", "method": {"name": "r²SCAN", "program": "dft", "known_error": "On alloys and other crystals with few anions or none in our tests, it missed measured formation enthalpies by 0.05 eV per atom and volumes by 1.5% on average. Its competing phases and elements may have used any of our builds. Put on one zero, their energies agreed within 0.13 meV per atom in nine of ten, but about one magnetic run in fifty ended in another state."}, "notes": ["A learned potential took the relaxation's first steps, and DFT finished it. No distortion of lower symmetry was looked for, except any that an order of spins or orbitals brings, so the crystal may be unstable against one.", "The hull is built from a list of measured and predicted phases of these elements, in the same method. Most of those were relaxed by a learned potential and then loosely by DFT, which in a few left the potential's cell as it was.", "In our tests the cohesive energies of 22 transition metals missed by 0.4 eV per atom on average, and a compound carries its elements' errors in proportion.", "The states at the Fermi level are averaged over about 0.1 eV.", "A label such as Mg1 counts that element's sites, in the structure's order.", "The formation energy is relative to hcp Y (ferromagnetic in r²SCAN, unlike the real metal; the moments lower that metal by about 40 meV per Y atom), hcp Mg and trigonal Se.", "Our list of phases has no other structure of this formula, so none was compared."], "structure": {"cell": {"a": 14.267}, "sites": [["Y", "24e", 0.2984, 0, 0], ["Mg", "4a", 0, 0, 0], ["Mg", "24d", 0, 0.25, 0.25], ["Mg", "32f", 0.121, 0.121, 0.121], ["Mg", "32f", 0.3305, 0.3305, 0.3305], ["Se", "4b", 0.5, 0.5, 0.5]], "relaxed_in": "r²SCAN", "before_relaxation": {"source": "a guess, made by putting other elements into another crystal's structure, and relaxing or resizing it with learned potentials", "space_group": "Fm-3m", "cell": {"a": 14.274}, "sites": [["Y", "24e", 0.2992, 0, 0], ["Mg", "4a", 0, 0, 0], ["Mg", "24d", 0, 0.25, 0.25], ["Mg", "32f", 0.1194, 0.1194, 0.1194], ["Mg", "32f", 0.3299, 0.3299, 0.3299], ["Se", "4b", 0.5, 0.5, 0.5]]}}, "values": {"formation_energy_eV_per_atom": -0.225, "energy_above_hull_meV_per_atom": 0, "cohesive_energy_eV_per_atom": 2.44, "band_gap_eV": 0.0, "states_at_fermi_level_per_eV_per_atom": 0.6, "unenhanced_sommerfeld_coefficient_mJ_per_K2_per_mol_of_atoms": 1.4, "density_g_per_cm3": 2.68, "volume_Å3_per_atom": 24.2, "magnetic_order": "none", "dimensions_of_bonding": 3, "is_polar": false, "nearest_neighbours_Å": {"Y–Se": 2.88, "Mg–Mg": 2.91}, "neighbours": {"Y": "1 Se at 2.88 Å and 12 Mg (4 at 3.45, 4 at 3.52 and 4 at 3.63 Å)", "Mg1": "8 Mg at 2.99 Å [cube]", "Mg2": "8 Mg (4 at 2.91 and 4 at 3.12 Å) and 4 Y at 3.63 Å [icosahedron]", "Mg3": "10 Mg at 2.99 to 3.45 Å and 3 Y at 3.52 Å", "Mg4": "9 Mg (3 at 2.91, 3 at 3.14 and 3 at 3.25 Å) and 3 Y at 3.45 Å [icosahedron]", "Se": "6 Y at 2.88 Å [SeY₆ octahedron]"}, "lowest_mixture_of_other_formulas": [{"formula": "Y2Mg7", "space_group": "Cmcm", "share_of_atoms": 0.75, "formation_energy_eV_per_atom": -0.092, "structure_is_by_analogy": true}, {"formula": "Mg", "share_of_atoms": 0.183}, {"formula": "YSe", "space_group": "Fm-3m", "share_of_atoms": 0.067, "formation_energy_eV_per_atom": -2.008, "structure_is_from": "the Materials Project"}], "energy_above_that_mixture_meV_per_atom": -22}, "notes_on_the_results": {"notes": ["The relaxed crystal is itself among the listed phases, one built by analogy with a form of Ce₆Mg₂₃P.", "No lower state came from starting with parallel or opposed spins. The first, coarse run had moments, which died in the relaxation."]}, "run_times": {"relaxation_and_ground_state": ["The learned potential PET-MAD, first guess at the structure, which DFT may not use (30 atoms): 5 s on 4 vCPUs (AMD EPYC).", "r²SCAN single point, 2 runs (30 atoms): 25 s (4×4×4 k-mesh, light settings) and 30 s (16 k-points, spin-polarised) on 4 vCPUs (Intel Xeon).", "r²SCAN single point, 8 runs: from 8 s to 44 s (both of those: 30 atoms, 4×4×4 k-mesh, spin-polarised, light settings) on 16 vCPUs, summing to 3.2 min.", "r²SCAN relaxation (30 atoms, 4×4×4 k-mesh, spin-polarised, 5 steps): 33 s on 16 vCPUs (Intel Xeon).", "r²SCAN single point with band energies (30 atoms, 4×4×4 k-mesh, bands at 32 k-points): 19 s on 16 vCPUs (Intel Xeon).", "Together these used 69 vCPU-minutes."]}}